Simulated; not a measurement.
{"formula": "La4AgN", "space_group": "Pmmn", "property": "orbital make-up of the electronic states", "method": {"name": "r²SCAN, with Löwdin's projections of the states", "program": "our DFT code", "known_error": "In our tests on 61 crystals, our DFT code and VASP agreed within 0.05 eV on a centre and 1 point on a share nine times in ten, but another choice of orbitals often changes a share by 10 to 60% of itself, and typically moves a centre by 0.1 eV, or by 0.3 for an early metal's d and 0.7 for a metal's p."}, "notes": ["Our DFT code projects the states on free atoms' orbitals, made orthogonal by Löwdin's method, and our own script averages over energy, so counts and shares are approximate.", "A shell's centre is the mean energy of the middle 80% of its filled states, over all its element's atoms, and its marks are the means around their 10% and 90% points. Its count includes its share of the bonds, so a formally empty shell has one too.", "What a shell has below the lowest energy that is counted, as in the 2s bands of N, O and F, is left out, so its count can be short.", "Energies are from the Fermi level, and states are counted down to −12 eV. A shell may have gaps between its marks, so its centre is a mean and needn't be a level. Weight in a distant band can pull a mark far out, and the centre too.", "Densities of states are of both spins, and are converged to about 5%, except beside narrow peaks and in dips. Those at the Fermi level are averaged over about 0.1 eV, so beside a steep edge they take in its tail.", "The rest of the states lies in shells that aren't named, such as most elements' outer s, or in no orbital, as between the atoms. Most metals' empty p shells aren't projected on, so their neighbours' counts and shares take in part of that weight.", "The d shell of La is wide enough to take in part of the neighbours' states, so its weight in the filled states and at the Fermi level can be too high.", "The f shell of La is empty in the free atom, so its count is mixed in from other states, and its weight in the filled states and at the Fermi level depends much on the projection."], "values": {"filled_shells": {"La 5d": {"electrons_per_atom": 2.0, "centre_eV": -1.3, "lower_mark_eV": -3.9, "upper_mark_eV": -0.1}, "La 4f": {"electrons_per_atom": 0.1, "centre_eV": -1.9, "lower_mark_eV": -4.0, "upper_mark_eV": -0.1}, "Ag 4d": {"electrons_per_atom": 9.7, "centre_eV": -5.03, "lower_mark_eV": -5.1, "upper_mark_eV": -4.9}, "N 2p": {"electrons_per_atom": 3.8, "centre_eV": -3.28, "lower_mark_eV": -4.1, "upper_mark_eV": -2.4}}, "states_at_the_fermi_level_per_eV_per_atom": 0.98, "mean_states_per_eV_per_atom_in_ranges_from_the_fermi_level": {"−1.5 to 0 eV": 0.87, "−0.3 to 0 eV": 1.23, "0 to 0.3 eV": 0.89, "0 to 1.5 eV": 1.13}, "shares_at_the_fermi_level_percent": {"La 5d": 75, "La 4f": 6, "N 2p": 1, "Ag 4d": 1, "the rest": 17}, "states_at_the_fermi_level_per_eV_per_atom_of_its_element": {"La 5d": 1.1, "La 4f": 0.088, "Ag 4d": 0.045, "N 2p": 0.081}}, "structure": {"origin_choice": 2, "cell": {"a": 5.417, "b": 9.578, "c": 7.231}, "sites": [["La", "2a", 0.25, 0.25, 0.116], ["La", "2b", 0.25, 0.75, 0.1998], ["La", "4e", 0.25, 0.5475, 0.7057], ["Ag", "2a", 0.25, 0.25, 0.5339], ["N", "2b", 0.25, 0.75, 0.8805]], "relaxed_in": "r²SCAN", "starting_structure": "a calculated one from the Alexandria database"}, "ground_state": {"method": "r²SCAN", "program": "our DFT code", "energy_above_hull_meV_per_atom": 78, "magnetic_order": "none"}, "notes_on_the_results": {"notes": ["Within 1.5 eV of the Fermi level the density of states, per eV and atom and averaged over about 0.1 eV, is highest (1.88) at the upper end of that range. Within 1.5 eV of the Fermi level it is lowest (0.18) at the lower end of that range."]}, "run_times": {"this_property": ["Our DFT code, r²SCAN single point with density of states (12 atoms, 140 k-points, 756-point k-mesh for the density of states): 45 s on 16 vCPUs (AMD EPYC)."]}}